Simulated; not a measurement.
{"formula": "Zr6RuN4", "space_group": "Cmcm", "property": "orbital make-up of the electronic states", "method": {"name": "r²SCAN, with Löwdin's projections of the states", "program": "our DFT code", "known_error": "In our tests on 61 crystals, our DFT code and VASP agreed within 0.05 eV on a centre and 1 point on a share nine times in ten, but another choice of orbitals often changes a share by 10 to 60% of itself, and typically moves a centre by 0.1 eV, or by 0.3 for an early metal's d and 0.7 for a metal's p."}, "notes": ["Our DFT code projects the states on free atoms' orbitals, made orthogonal by Löwdin's method, and our own script averages over energy, so counts and shares are approximate.", "A shell's centre is the mean energy of the middle 80% of its filled states, over all its element's atoms, and its marks are the means around their 10% and 90% points. Its count includes its share of the bonds, so a formally empty shell has one too.", "What a shell has below the lowest energy that is counted, as in the 2s bands of N, O and F, is left out, so its count can be short.", "Energies are from the Fermi level, and states are counted down to −12 eV. A shell may have gaps between its marks, so its centre is a mean and needn't be a level. Weight in a distant band can pull a mark far out, and the centre too.", "Densities of states are of both spins, and are converged to about 5%, except beside narrow peaks and in dips. Those at the Fermi level are averaged over about 0.1 eV, so beside a steep edge they take in its tail.", "The rest of the states lies in shells that aren't named, such as most elements' outer s, or in no orbital, as between the atoms. Most metals' empty p shells aren't projected on, so their neighbours' counts and shares take in part of that weight."], "structure": {"cell": {"a": 3.275, "b": 11.057, "c": 17.297}, "sites": [["Zr", "4a", 0, 0, 0], ["Zr", "4c", 0, 0.1539, 0.25], ["Zr", "8f", 0, 0.2753, 0.5804], ["Zr", "8f", 0, 0.4579, 0.1518], ["Ru", "4c", 0, 0.8365, 0.25], ["N", "8f", 0, 0.0945, 0.1193], ["N", "8f", 0, 0.3607, 0.0381]], "relaxed_in": "r²SCAN", "starting_structure": "a calculated one from the Alexandria database"}, "values": {"filled_shells": {"Zr 4d": {"electrons_per_atom": 2.6, "centre_eV": -3.17, "lower_mark_eV": -5.9, "upper_mark_eV": -0.5}, "Ru 4d": {"electrons_per_atom": 7.3, "centre_eV": -2.58, "lower_mark_eV": -3.6, "upper_mark_eV": -1.3}, "N 2p": {"electrons_per_atom": 4.1, "centre_eV": -5.1, "lower_mark_eV": -6.3, "upper_mark_eV": -3.5}}, "states_at_the_fermi_level_per_eV_per_atom": 0.39, "mean_states_per_eV_per_atom_in_ranges_from_the_fermi_level": {"−1.5 to 0 eV": 0.43, "−0.3 to 0 eV": 0.42, "0 to 0.3 eV": 0.38, "0 to 1.5 eV": 0.46}, "shares_at_the_fermi_level_percent": {"Zr 4d": 71, "Ru 4d": 11, "N 2p": 9, "the rest": 8}, "states_at_the_fermi_level_per_eV_per_atom_of_its_element": {"Zr 4d": 0.51, "Ru 4d": 0.47, "N 2p": 0.1}}, "ground_state": {"method": "r²SCAN", "program": "our DFT code", "energy_above_hull_meV_per_atom": 35, "magnetic_order": "none"}, "notes_on_the_results": {"notes": ["Within 1.5 eV of the Fermi level the density of states, per eV and atom and averaged over about 0.1 eV, is highest (0.66) at the upper end of that range. Within 1.5 eV of the Fermi level it is lowest (0.31) at −0.50 eV."]}, "run_times": {"this_property": ["Our DFT code, r²SCAN single point with density of states (22 atoms, 363 k-points, 1,764-point k-mesh for the density of states): 88 s on 16 vCPUs (AMD EPYC)."]}}